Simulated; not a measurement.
{"formula": "NaLiHSiB3O8", "space_group": "P2_1/c", "property": "relaxed structure and ground state", "method": {"name": "r²SCAN+D4", "program": "dft", "in_general": "The crystal is relaxed with density functional theory in a plane-wave PAW code, using r²SCAN+D4, with spin. That is r²SCAN, a meta-GGA functional, with the D4 correction for dispersion forces. DFT starts from a learned potential's guess (PET-MAD or PET-OMat) where that lies near the starting structure, and from the starting structure too where the guess goes far. A few collinear magnetic orders are tried wherever a moment survives, and the relaxation keeps the starting symmetry unless such an order lowers it. All this is at 0 K, for perfectly ordered crystals, without zero-point energy, spin–orbit coupling or a Hubbard U. D4 adds an attraction between pairs of atoms, whose strength goes by their elements, their numbers of neighbours and their estimated charges, and a term for triples. For many elements the pairs' strength can change abruptly with the number of neighbours, which put steps of up to 40 meV per atom in the energies of their measured crystals as we scaled the cells. Such steps turned up with Be, Na, Mg, K, Ca, Cr, Mn, Fe, Co, Ni, Rb, Sr, Tc, Ru, Pd, In, Sn, Cs, Ba, Eu, Re, Os, Tl and Pb, though seldom with some of them. Smaller ones, of up to about 7 meV per atom, also turned up with some of the other elements, most often Mo and W."}, "notes": ["The dispersion term of r²SCAN+D4 can change abruptly with an atom's number of neighbours. As we scaled measured crystals' cells, this put steps of up to 18 meV per atom in the energies of some with Na. We didn't check this crystal or its elements' references for such a step. One could make its cell and energy wrong."], "values": {"volume_Å3_per_atom": 9.73, "density_g_per_cm3": 2.5, "formation_energy_eV_per_atom": -2.534, "band_gap_eV": 6.09, "least_direct_gap_eV": 6.09, "magnetic_order": "none"}, "structure": {"cell": {"a": 6.713, "b": 13.75, "c": 7.63, "beta": 124.06}, "sites": [["Na", "4e", 0.0312, 0.0082, 0.2456], ["Li", "4e", 0.4581, 0.1987, 0.1324], ["H", "4e", 0.3111, 0.6153, 0.048], ["Si", "4e", 0.0432, 0.7478, 0.7044], ["B", "4e", 0.2326, 0.1507, 0.6879], ["B", "4e", 0.3183, 0.6495, 0.5797], ["B", "4e", 0.4642, 0.0048, 0.7143], ["O", "4e", 0.0272, 0.153, 0.7108], ["O", "4e", 0.1232, 0.6574, 0.3562], ["O", "4e", 0.1875, 0.2221, 0.5257], ["O", "4e", 0.2475, 0.0505, 0.6205], ["O", "4e", 0.2758, 0.7163, 0.7056], ["O", "4e", 0.3177, 0.546, 0.6438], ["O", "4e", 0.4532, 0.172, 0.8873], ["O", "4e", 0.4689, 0.5915, 0.1604]], "relaxed_in": "r²SCAN+D4", "starting_structure": "a measured one from the Crystallography Open Database", "before_relaxation": {"space_group": "P2_1/c", "cell": {"a": 6.762, "b": 13.802, "c": 7.688, "beta": 124.09}, "sites": [["Na", "4e", 0.0267, 0.0094, 0.2456], ["Li", "4e", 0.462, 0.1995, 0.1383], ["H", "4e", 0.301, 0.6007, 0.064], ["Si", "4e", 0.0378, 0.7461, 0.7048], ["B", "4e", 0.2096, 0.1602, 0.6623], ["B", "4e", 0.308, 0.6507, 0.584], ["B", "4e", 0.471, 0.0022, 0.714], ["O", "4e", 0.0267, 0.1517, 0.7127], ["O", "4e", 0.115, 0.6584, 0.3491], ["O", "4e", 0.1843, 0.2241, 0.5105], ["O", "4e", 0.2543, 0.0506, 0.6239], ["O", "4e", 0.2673, 0.7182, 0.7102], ["O", "4e", 0.3154, 0.544, 0.648], ["O", "4e", 0.4511, 0.1725, 0.8802], ["O", "4e", 0.4701, 0.5949, 0.1638]]}}, "measured": ["Measured at 298 K: a = 6.762 Å, b = 13.802 Å, c = 7.688 Å and β = 124.09° (Whitfield et al., Acta Crystallographica B, 2007; COD 2102838). The relaxed volume is 1.8% smaller. In the measured cell, the relaxed fractional coordinates put every atom but H within 0.22 Å of its measured place, and every H within 0.27 Å. A measured place of H is often rough, above all where it was found with X-rays, which hardly see H and put it too near the atom that it is bonded to."], "notes_on_the_results": {"notes": ["Relaxed NaLiHSiB₃O₈: space group P2_1/c, 60 atoms in the primitive cell, 9.73 Å³ per atom, 2.50 g/cm³", "Neighbours: Na has 6 O at 2.23 to 2.71 Å [2 more O at 3.18 to 3.22 Å]. Li has 4 O at 1.87 to 2.01 Å [LiO₄, with angles of 102, 105, 120 and 121°; 1 more O at 2.65 Å]. H has 1 O at 0.97 Å, and faces 1 O at 2.07 Å (O–H···O 174°). Si has 4 O (1 at 1.61, 2 at 1.62 and 1 at 1.64 Å) [SiO₄ tetrahedron, angles 106 to 114°]. B1 and B2 have 4 O at 1.44 to 1.51 Å. B3 has 3 O (2 at 1.36 and 1 at 1.39 Å). O1 and O2 have 1 B at 1.46 to 1.48 Å, 1 Si at 1.62 to 1.64 Å (B–O–Si 124 to 128°) and 1 Na at 2.23 to 2.31 Å. O3 and O5 have 1 B at 1.47 Å, 1 Si at 1.61 to 1.62 Å (B–O–Si 135°) and 1 Li at 1.87 to 1.90 Å. O4 and O6 have 2 B at 1.36 to 1.51 Å (117 to 120° apart) and 2 Na at 2.44 to 2.71 Å. O7 has 2 B at 1.44 Å (120° apart) and 1 Li at 1.89 Å. O8 has 1 H at 0.97 Å, 1 B at 1.39 Å and 1 Li at 2.01 Å. The shortest Li–Si distance is 2.94 Å, Na–B 2.99 Å, Na–Si 3.44 Å, Na–Na 3.54 Å and Si–Si 3.82 Å.", "DFT ends in this structure both from the starting structure and from a learned potential's guess.", "Formation energy: −2.534 eV per atom, from bcc Na (space group Im-3m), bcc Li (space group Im-3m), H₂ molecules, Si (space group Fd-3m), α-rhombohedral B (space group R-3m) and O₂ molecules.", "Magnetism: no moments survive from a start with parallel spins.", "Band gap (r²SCAN+D4): 6.09 eV, direct, at Γ."]}, "run_times": {"this_calculation": ["The learned potential PET-MAD, first guess at the structure, which DFT may not use (60 atoms): 22 s on 4 vCPUs (AMD EPYC).", "r²SCAN+D4 single point, 3 runs (60 atoms): from 13 s to 40 s (both of those: 18 k-points, spin-polarised) on 16 vCPUs, summing to 68 s.", "r²SCAN+D4 relaxation, 2 runs (60 atoms, 7 steps): 12 s (12 k-points) and 16 s (18 k-points) on 16 vCPUs (AMD EPYC).", "r²SCAN+D4 single point with band energies, 2 runs (60 atoms, 18 k-points): 22 s (bands at 7 k-points) and 33 s (bands at 72 k-points) on 16 vCPUs.", "Together these used 42 vCPU-minutes."]}}